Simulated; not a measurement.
{"formula": "MgCuAs", "space_group": "P4/nmm", "property": "point defect", "of": {"defect": "Zn on Cu's site"}, "method": {"name": "r²SCAN supercell at one k-point, searched from several starting structures in PBEsol, corrected for its size, and set against HSE06's band edges", "program": "VASP 6.6.1, with our DFT code for the band edges and the permittivity, and pydefect 0.10.1 for the correction"}, "notes": ["Aligned by the mean electrostatic potential, HSE06's valence-band top lies 0.32 eV below r²SCAN's, and its conduction-band bottom 0.18 eV below r²SCAN's, whose gap is 0.10 eV with the supercell's settings. Unless it is said below, a deep level stays put while those edges move, so its depth changes by that edge's shift.", "Only the nearest neighbours are listed, so longer bonds may be left out.", "The remaining notes are on the crystal's structure and ground state.", "A real form can lie above another if it is made at high pressure or temperature. DFT can also misrank two forms, as r²SCAN puts rutile above anatase, and hcp Co above bcc."], "caution": "Some of these results are doubtful; see the notes after them.", "values": {"host_band_gap_eV": 0.23, "stable_charges": [1, 0], "further_charges_may_be_stable": true, "transition_levels": [{"charges": "+1/0", "above_valence_band_eV": 0.22, "below_conduction_band_eV": 0.01, "kind": "shallow donor"}], "formation_energy_with_fermi_level_at_valence_band_top_eV": {"+1": 0.95, "0": 1.17}, "formation_energy_with_fermi_level_in_mid_gap_eV": 1.07, "growth_for_these_energies": {"favours_the_defect": "most", "chemical_potentials_from_elements_at_0_K_eV": {"Zn": -0.55, "Cu": 0.0}, "in_equilibrium_with": ["the phases into which the crystal would decompose, in its place", "elemental Cu", "solid Mg₃As₂ from the Materials Project", "solid MgAs₄ from the Materials Project", "solid ZnAs₂ from the Materials Project"]}}, "structure": {"origin_choice": 2, "cell": {"a": 3.961, "c": 6.266}, "sites": [["Mg", "2c", 0.25, 0.25, 0.3209], ["Cu", "2a", 0.75, 0.25, 0], ["As", "2c", 0.25, 0.25, 0.7466]], "relaxed_in": "r²SCAN", "starting_structure": "a calculated one from the Materials Project"}, "ground_state": {"method": "r²SCAN", "program": "our DFT code", "energy_above_hull_meV_per_atom": 22, "magnetic_order": "none"}, "notes_on_the_results": {"notes": ["Charges from +1 to −1 were calculated, in a supercell of 48 atoms whose images lie 10.1 Å apart. There, at one mean-value k-point, away from Γ, VASP relaxed ten defect structures with PBEsol, and then, with r²SCAN, the best at each charge that the defect held. A relaxation stops, often at its first step in the second functional, once it is predicted to gain under 4 meV more in the first or 8 meV in the second, and that gain is counted. One that runs out of steps may have up to 50 meV left. The size correction (after Kumagai and Oba) uses a static permittivity of 22 to 26 by axis, from our DFT code's perturbation theory with r²SCAN. That functional gives this crystal a direct gap of only 0.12 eV, so the permittivity is a rough one, from a coarse k-mesh that avoids the points of high symmetry.", "The level (+1/0) is shallow: no deeper state of its electron was found by a search that began in PBEsol, and a hydrogen-like model with a calculated band mass of 0.5 free-electron masses binds it by roughly 0.011 eV.", "At a charge of +1, it has 4 As at 2.54 Å, 4 Cu at 2.81 Å and 4 Mg at 2.91 Å, where Cu had 4 As at 2.54 Å, 4 Cu at 2.80 Å and 4 Mg at 2.82 Å.", "These energies put the crystal 22 meV per atom above its competing phases of other formulas, which is within the functional's error, so it is taken as level with them, which narrows the chemical potentials' range or fixes them.", "At a charge of −1 the extra electrons spread widely from each of the search's usual starting structures that settled in PBEsol, whose conduction band lies too low. So four distorted starting structures were relaxed again at a k-point where that band lies 0.89 eV higher. None gave a settled structure with those electrons localised in the gap. A DX centre isn't ruled out.", "The remaining notes are on the crystal's structure and ground state.", "Another structure of this formula, in space group Pnma, lies 7 meV per atom below the crystal.", "In r²SCAN, a gap as narrow as this crystal's is often half the real one, or less."], "on_the_method": {"known_error": "Twenty donors' levels were 0.15 eV from measured ones on average, but the seven deeper than 0.1 eV were 0.4 off and the worst 1.4; formation energies were 0.5 eV off for Schottky and Frenkel pairs, nearly all in halides, and a like calculation of neutral oxygen vacancies was 0.8 eV off."}}, "run_times": {"this_property": ["Our DFT code, r²SCAN single point (6 atoms, 96 k-points): 6 s on 4 vCPUs (AMD EPYC).", "Our DFT code, HSE06 single point with band energies, 2 runs (6 atoms, 245 k-points, bands at 5 k-points): 74 s to 1.7 min each on 16 vCPUs (AMD EPYC).", "Our DFT code, r²SCAN single point with band energies (6 atoms, 216 k-points, bands at 4 k-points): 7 s on 4 vCPUs (AMD EPYC).", "Our DFT code, r²SCAN DFPT permittivity and Born charges with their ground state (6 atoms, 108 k-points): 3.4 min on 4 vCPUs (AMD EPYC).", "Our DFT code, r²SCAN DFPT Γ-point phonons with their ground state (6 atoms, 108 k-points): 4.2 min on 4 vCPUs (AMD EPYC).", "pydefect, finite-size charge corrections, 9 runs: 2 to 3 s each on 4 vCPUs (AMD EPYC), summing to 21 s.", "Its runs, timed or not, include those on the perfect crystal, and any on an element, but not those behind its hull of competing phases."]}}